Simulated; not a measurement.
{"formula": "Mg4IrAg2", "space_group": "R-3m", "property": "relaxed structure and formation energy", "method": {"name": "r²SCAN", "program": "dft", "known_error": "On alloys and other crystals with few anions or none in our tests, it missed measured formation enthalpies by 0.05 eV per atom and volumes by 1.5% on average. Its competing phases and elements may have used any of our builds. Put on one zero, their energies agreed within 0.13 meV per atom in nine of ten, but about one magnetic run in fifty ended in another state."}, "notes": ["A learned potential took the relaxation's first steps, and DFT finished it. No distortion of lower symmetry was looked for, except any that an order of spins or orbitals brings, so the crystal may be unstable against one.", "The values with spin–orbit coupling rest on a further run, with no atom moved. All the others leave it out.", "The hull is built from a list of measured and predicted phases of these elements, in the same method. Most of those were relaxed by a learned potential and then loosely by DFT, which in a few left the potential's cell as it was.", "In our tests the cohesive energies of 22 transition metals missed by 0.4 eV per atom on average, and a compound carries its elements' errors in proportion.", "The states at the Fermi level are averaged over about 0.1 eV.", "A label such as Mg1 counts that element's sites, in the structure's order.", "The formation energy is relative to hcp Mg, fcc Ir and fcc Ag.", "Our list of phases has no other structure of this formula, so none was compared."], "values": {"formation_energy_eV_per_atom": -0.206, "energy_above_hull_meV_per_atom": 73, "cohesive_energy_eV_per_atom": 3.02, "band_gap_eV": 0.0, "states_at_fermi_level_per_eV_per_atom": 0.42, "unenhanced_sommerfeld_coefficient_mJ_per_K2_per_mol_of_atoms": 0.98, "density_g_per_cm3": 6.41, "volume_Å3_per_atom": 18.69, "magnetic_order": "none", "formation_energy_with_spin_orbit_eV_per_atom": -0.2, "band_gap_with_spin_orbit_eV": 0.0, "states_at_fermi_level_with_spin_orbit_per_eV_per_atom": 0.44, "dimensions_of_bonding": 3, "is_polar": false, "nearest_neighbours_Å": {"Mg–Ag": 2.69, "Mg–Ir": 2.76}, "neighbours": {"Mg1": "1 Ir at 2.78 Å, 4 Ag (3 at 2.79 and 1 at 2.84 Å) and 6 Mg (3 at 3.20 and 3 at 3.21 Å)", "Mg2": "4 Ag (1 at 2.69 and 3 at 2.75 Å), 3 Ir at 2.76 Å and 6 Mg (3 at 3.18 and 3 at 3.21 Å)", "Ir": "8 Mg (6 at 2.76 and 2 at 2.78 Å) and 6 Ag at 3.16 Å", "Ag": "8 Mg at 2.69 to 2.84 Å and 3 Ir at 3.16 Å"}, "lowest_mixture_of_other_formulas": [{"formula": "MgAg", "space_group": "Pm-3m", "share_of_atoms": 0.429, "formation_energy_eV_per_atom": -0.211, "structure_is_from": "the Materials Project"}, {"formula": "Mg3Ir", "space_group": "P6_3cm", "share_of_atoms": 0.286, "formation_energy_eV_per_atom": -0.35, "structure_is_from": "the Materials Project"}, {"formula": "Mg2IrAg", "space_group": "P4/mmm", "share_of_atoms": 0.286, "formation_energy_eV_per_atom": -0.308, "structure_is_from": "OQMD"}], "energy_above_that_mixture_meV_per_atom": 73}, "structure": {"cell": {"a": 4.517, "c": 22.212}, "sites": [["Mg", "6c", 0, 0, 0.125], ["Mg", "6c", 0, 0, 0.3741], ["Ir", "3a", 0, 0, 0], ["Ag", "6c", 0, 0, 0.2528]], "relaxed_in": "r²SCAN", "before_relaxation": {"source": "a calculated one from the Alexandria database", "space_group": "R-3m", "cell": {"a": 4.56, "c": 22.382}, "sites": [["Mg", "6c", 0, 0, 0.125], ["Mg", "6c", 0, 0, 0.3736], ["Ir", "3a", 0, 0, 0], ["Ag", "6c", 0, 0, 0.2523]]}}, "notes_on_the_results": {"notes": ["No lower state came from starting with parallel spins."]}, "run_times": {"relaxation_and_ground_state": ["The learned potential PET-MAD, first guess at the structure, which DFT may not use (7 atoms): 10 s on 4 vCPUs (AMD EPYC).", "r²SCAN single point, 5 runs (7 atoms): from 7 s (108 k-points, spin-polarised) to 14 s (864 k-points) on 4 vCPUs (AMD EPYC), summing to 46 s.", "r²SCAN relaxation (7 atoms, 320 k-points, 5 steps): 15 s on 4 vCPUs (AMD EPYC).", "r²SCAN single point with band energies (7 atoms, 392 k-points, bands at 180 k-points): 14 s on 4 vCPUs (AMD EPYC).", "r²SCAN single point with density of states (7 atoms, 196 k-points, 1,568-point k-mesh for the density of states): 8 s on 4 vCPUs (AMD EPYC).", "r²SCAN+SOC single point with density of states (7 atoms, 196 k-points, 1,568-point k-mesh for the density of states): 12 s on 16 vCPUs (AMD EPYC).", "Together these used 9.4 vCPU-minutes."]}}